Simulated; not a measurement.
{"formula": "Mg3Cu2AgIn3", "space_group": "P-62m", "property": "optical response and colour of a metal", "method": {"name": "r²SCAN", "program": "dft", "known_error": "In our tests on 21 metals, its reflectance near 633 nm missed the measured one by 4 percentage points in the median, but by 19 to 28 in copper, TiN and AuAl₂, and in an earlier test by 38 in VN."}, "notes": ["The spectrum is that of independent particles, without local fields or spin–orbit coupling. The free electrons' damping isn't calculated, but taken as 0.1 eV. The transitions between bands are smeared by 0.1 eV, and their lifetimes, which would smooth peaks and dips, are left out.", "A reflectance is a flat surface's at normal incidence, and the colour is that of its mirror reflection in daylight. They and ε are means over polarisations. The film is free-standing and has that mean ε, and the sunlight is AM1.5G. The sphere is far smaller than the wavelength, and a value for a range is a mean over photon energy.", "r²SCAN puts the filled d bands of Cu too high, so any transitions from them begin too low, in a true metal by some tenths of an eV.", "The lowest plasmon is taken as the first energy at which ε₁ rises through zero with an ε₂ under 2, or under 5 if that zero is sharp. The strongest peak of energy loss can lie far higher. Over 8 eV ε₁ often grazes zero, so the plasmon can be many eV wide, and another zero could have counted. Its energy hasn't been tested against measurement."], "structure": {"cell": {"a": 7.721, "c": 3.283}, "sites": [["Mg", "3f", 0.291, 0, 0], ["Cu", "2c", "1/3", "2/3", 0], ["Ag", "1b", 0, 0, 0.5], ["In", "3g", 0.6189, 0, 0.5]], "relaxed_in": "r²SCAN", "starting_structure": "a calculated one from the Alexandria database"}, "values": {"unscreened_plasma_energy_of_free_electrons_eV": 6.52, "least_unscreened_plasma_energy_over_polarisations_eV": 6.03, "polarisation_of_plasmon_and_onset": "along c", "lowest_plasmon_eV": 10.89, "interband_onset_eV": null, "reflectance_percent": {"450 nm": 82, "550 nm": 80, "633 nm": 76, "650 nm": 75}, "permittivity_at_633_nm": {"ε1": -19, "ε2": 27}, "interband_ε2": {"0.5 eV": 148, "0.75 eV": 73, "1 eV": 48, "1.25 eV": 28, "1.5 eV": 23, "2 eV": 27, "3 eV": 7.3, "5 eV": 2.7}, "plasmonic_quality_−ε1/ε2_at_633_nm": 0.69, "colour_CIELAB": {"L*": 92, "a*": -2, "b*": -1, "C*": 2}, "sunlight_absorbed_by_an_opaque_piece_percent": 20, "daylight_through_a_10_nm_film_percent": 14, "width_of_hyperbolic_range_eV": 0.0, "absorption_of_a_small_sphere_in_water_um2_per_um3": {"400 to 700 nm": 7.6, "700 to 1350 nm": 2.9}, "mean_interband_ε2_from_800_to_2500_nm": 54}, "ground_state": {"method": "r²SCAN", "program": "dft", "energy_above_hull_meV_per_atom": 83, "magnetic_order": "none"}, "notes_on_the_results": {"notes": ["The free electrons' plasma energy is 6.52 eV (6.0 across c and 7.4 along c). The plasmon is given for light polarised along c, where the crystal conducts best. With the transitions between bands, the lowest plasmon lies at 10.89 eV, where that polarisation's ε₁ rises through zero and ε₂, with the free electrons' part, is 0.49.", "For light polarised along c, the ε₂ of the transitions between bands is already over 1 at 0.3 eV, the lowest energy that is looked at, so no onset is given. A clear window, in which it stays under 1 just above the plasmon, is looked for only where the plasmon lies under 5 eV.", "At 633 nm, by axis, ε is −11 + 36i across c and −36 + 10i along c. Depending on the polarisation, it reflects 68% across c and 91% along c, a contrast of 24 points by the unrounded values.", "Between 0.5 and 5 eV, a small sphere of it in water absorbs with its most prominent peak at 1.52 eV, where its cross-section for each volume is 4.9 μm² per μm³ and ε is −7.5 + 24i for the polarisation that absorbs most. By 5 eV that cross-section has risen further, to 148. The sphere's plasmon needs ε₁ near −3.5 and a small ε₂."]}, "run_times": {"this_property": ["r²SCAN single point with independent-particle optics (9 atoms, 468 k-points, 116 bands, k·p interpolation between the k-points): 2.0 min on 4 vCPUs (AMD EPYC)."]}}